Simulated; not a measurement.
{"formula": "Ba4InNb3O12", "space_group": "Im-3m", "property": "band gap", "method": {"name": "HSE06, without phonons or spin–orbit coupling", "program": "dft", "known_error": "In our tests HSE06 and r²SCAN disagreed on which magnets are half-metals, as on Co₂MnSi and Co₂FeSi, and we have no test of one spin's gap against measurement."}, "notes": ["HSE06 exaggerates a metal's splitting of the spins, and can make a half-metal of one that really has no such gap, or no moments.", "The calculation keeps the crystal's symmetry, so it could miss a gap that needs orbitals or charges to order, or atoms to pair.", "Spin–orbit coupling, which is left out, can open a gap in a partly filled 4d or 5d shell.", "An atomic sphere holds only a third to three quarters of a 4d or 5d ion's spin.", "The remaining notes are on the crystal's structure and ground state.", "Without a U, r²SCAN can turn an insulating oxide or halide with moments into a metal.", "r²SCAN can give a metal moments that are too large, or that the real one lacks, and can choose the wrong order."], "caution": "Some of these results are doubtful; see the notes after them.", "values": {"band_gap_eV": 0.0, "gap_of_one_spin_eV": 4.25, "sizes_of_the_largest_moments_within_atomic_spheres_μB": {"Nb": 0.38}}, "structure": {"cell": {"a": 8.266}, "sites": [["Ba", "8c", 0.25, 0.25, 0.25], ["In", "2a", 0, 0, 0], ["Nb", "6b", 0, 0.5, 0.5], ["O", "12d", 0.25, 0, 0.5], ["O", "12e", 0.2597, 0, 0]], "relaxed_in": "r²SCAN", "starting_structure": "a calculated one from the Alexandria database"}, "ground_state": {"method": "r²SCAN", "program": "dft", "energy_above_hull_meV_per_atom": 67, "band_gap_eV": 0.0, "magnetic_order": "ferromagnetic"}, "notes_on_the_results": {"notes": ["It is a half-metal in HSE06: the minority spin has a gap of 4.25 eV, with the Fermi level about 4.0 eV above the gap's lower edge.", "HSE06's state is the lower of two that were found with the d or f orbitals filled differently, by 2 meV per atom.", "In r²SCAN it is a half-metal too.", "The remaining notes are on the crystal's structure and ground state.", "The Nb ions lie on a symmetry axis and, by a rough count from the net moment, may have their d level partly filled, and no run started from a Jahn–Teller distortion that alternates from ion to ion. So r²SCAN could have missed a gap that needs such a distortion, or an order of the orbitals or charges.", "The ground state's Fermi level lies about 0.6 eV above a gap of about 2.9 eV, with 2 electrons between them for every 20 atoms."]}, "run_times": {"this_property": ["HSE06 single point with band energies (20 atoms, 4×4×4 k-mesh, bands at 1 k-point, spin-polarised): 52 s on 16 vCPUs (AMD EPYC).", "HSE06 single point with band energies (20 atoms, 4×4×4 k-mesh, bands at 1 k-point, spin-polarised): 62 s on 32 vCPUs (AMD EPYC).", "PBEsol+U single point (20 atoms, 2×2×2 k-mesh, spin-polarised): 11 s on 4 vCPUs (AMD EPYC).", "PBEsol+U search for the lowest filling of the orbitals (20 atoms, 2×2×2 k-mesh, spin-polarised, light settings): 3.5 min on 4 vCPUs (AMD EPYC).", "PBEsol+U single point (20 atoms, 2×2×2 k-mesh, spin-polarised): 10 s on 4 vCPUs (AMD EPYC).", "Together these used 63 vCPU-minutes."]}}